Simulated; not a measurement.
{"formula": "Ba2IrH5", "space_group": "I4mm", "property": "refractive index and optical absorption", "method": {"name": "r²SCAN by independent particles, moved to HSE06's gap, without excitons, local fields, phonons or spin–orbit coupling", "program": "dft", "known_error": "In our tests on 54 crystals with direct gaps over 1.2 eV, it missed the refractive index measured below the gap by 3% on average, while Abbe numbers were about a quarter too high, and absorption near the edge was often only half the measured."}, "notes": ["If p, d or f levels of Ir form a band edge, spin–orbit coupling mixes them, which can brighten a weak or forbidden transition, though not one that parity forbids.", "The onsets share the error of HSE06's gap. In our tests on nine compounds of Pd, Pt or Ir without moments, none an oxide, fluoride or chloride, HSE06 missed the measured gap by 0.3 eV on average, either way.", "Coordinates of k are in the reciprocal axes of the conventional cell."], "caution": "The crystal's structure or ground state is in some doubt; see the notes after the results.", "structure": {"cell": {"a": 5.634, "c": 8.258}, "sites": [["Ba", "4b", 0, 0.5, 0], ["Ir", "2a", 0, 0, 0.2443], ["H", "2a", 0, 0, 0.0279], ["H", "8c", 0.2113, 0.2113, 0.2527]], "relaxed_in": "r²SCAN", "starting_structure": "a calculated one, made by putting other elements into a structure from the Materials Project or the Crystallography Open Database and relaxing it with the learned potential PET-OMat"}, "values": {"refractive_index_at_long_wavelengths": 2.76, "electronic_permittivity": 7.64, "refractive_index_at_589_nm": 2.26, "refractive_index_at_589_nm_by_polarisation": {"across c": 2.09, "along c": 2.59}, "birefringence_at_long_wavelengths": 0.378, "birefringence_at_589_nm": 0.494, "abbe_number": null, "onset_of_direct_absorption_at_1_per_μm_eV": 0.8, "onset_above_band_gap_eV": 0.01, "onset_of_direct_absorption_at_10_per_μm_eV": 1.05, "direct_absorption_at_589_nm_per_μm": 14, "efficiency_of_an_ideal_solar_cell_0.5_μm_thick_by_direct_absorption_percent": 25.3}, "ground_state": {"method": "r²SCAN", "program": "dft", "energy_above_hull_meV_per_atom": 1, "magnetic_order": "none"}, "notes_on_the_results": {"notes": ["Every transition is moved up by 0.34 eV, which makes the least direct gap 0.80 eV, as in HSE06. That is also its band gap, to within 0.02 eV.", "The transition across r²SCAN's least direct gap, at the zone-boundary point k = (0.5, 0.5, 0.5), is weak: its Kane energy 2|p|²/m is 0.16 eV, as a mean over polarisations (0.00 across c and 0.49 along c). No transition at that point up to 3.0 eV higher has a mean Kane energy of 1 eV.", "The polarisations' onsets lie close together: their spread, from where one reaches 1 per μm to where all do, is 0.02 eV.", "Up to 8 eV, the mean ε₂, smoothed by 0.1 eV, has peaks of 6.6 at 1.1 eV, 3.1 at 2.1 eV, 3.0 at 3.1 eV and 4.6 at 6.2 eV.", "Light of 589 nm lies above the direct gap, so the index there is the real part of a complex one, which we haven't tested and which can change fast with the wavelength. The mean index doesn't rise from 656 nm to 486, where it is 2.35 and 2.21, so it has no Abbe number.", "The mean indices, the absorption, its onsets and the efficiency are from n and k averaged over the three principal polarisations, whose permittivities are the eigenvalues of the complex tensor. The electronic permittivity is the mean of those eigenvalues in the static limit, and so needn't be the mean index squared. At 589 nm the three polarisations have indices of 2.09, 2.09 and 2.59, and coefficients 4πk/λ of 5.0, 5.0 and 31 per μm. Where the polarisations differ much, a real film or powder can be far from their mean, depending on its grains' size and orientation.", "Sunlight (AM1.5G) offers 55.2 mA/cm² above the band gap of 0.79 eV, of which a film 500 nm thick on a mirror, with no reflection at its front, absorbs 54.3. With only the radiative loss of a perfect absorber with that gap, a film's efficiency would be 25.3%.", "The remaining notes are on the crystal's structure and ground state.", "In r²SCAN, a gap as narrow as this crystal's is often half the real one, or less."]}, "run_times": {"this_property": ["HSE06 single point with band energies, 2 runs (8 atoms, 5×5×5 k-mesh): 10 s (bands at 3 k-points) and 10 s (bands at 1 k-point) on 16 vCPUs (AMD EPYC).", "HSE06 single point (8 atoms, 5×5×5 k-mesh): 22 s on 16 vCPUs (AMD EPYC).", "r²SCAN single point with independent-particle optics (8 atoms, 245 k-points, 64 bands, k·p interpolation between the k-points): 34 s on 4 vCPUs (Intel Xeon).", "r²SCAN single point with independent-particle optics (8 atoms, 245 k-points, 1 k-point for the optics, 26 empty bands): 10 s on 4 vCPUs (Intel Xeon).", "Together these used 14 vCPU-minutes."]}}